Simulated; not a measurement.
{"formula": "La2Bi4O9", "space_group": "C2", "property": "quasiparticle band gap", "method": {"name": "G₀W₀ from r²SCAN, without phonons or spin–orbit coupling, but for the values that name the coupling", "program": "dft", "known_error": "In our tests on nine simple compounds of Tl, Pb or Bi, G₀W₀ from r²SCAN was 0.3 eV too wide on average with spin–orbit coupling."}, "notes": ["For the gap with spin–orbit coupling, each band edge is moved as the coupling moves it in r²SCAN.", "The DFT code gives the quasiparticle levels, and our own scripts extrapolate them in plane waves and k-points and interpolate them onto a denser mesh of k-points.", "Coordinates of k are in the reciprocal axes of the conventional cell."], "values": {"band_gap_eV": 2.76, "gap_type": "indirect", "valence_top_at": "zone-boundary point k = (0.5, 0.5, 0)", "conduction_bottom_at": "zone-boundary point k = (0.5, 0.5, −0.5)", "least_direct_gap_eV": 2.86, "least_direct_gap_at": "zone-boundary point k = (0.5, 0.5, −0.5)", "numerical_error_eV": 0.08, "quasiparticle_weight_at_valence_top": 0.75, "quasiparticle_weight_at_conduction_bottom": 0.8, "gap_between_the_same_states_in_r²SCAN_eV": 1.98, "gap_between_the_same_states_with_bare_exchange_eV": 8.3, "band_gap_with_spin_orbit_eV": 2.69, "conduction_bottom_with_spin_orbit_at": "Γ", "least_direct_gap_with_spin_orbit_eV": 2.8}, "structure": {"cell": {"a": 18.259, "b": 4.041, "c": 6.92, "beta": 97.52}, "sites": [["La", "4c", 0.2437, 0, 0.751], ["Bi", "4c", 0.0774, 0.5328, 0.8745], ["Bi", "4c", 0.0857, 0.997, 0.347], ["O", "2a", 0, 0.9271, 0], ["O", "4c", 0.1024, 0.9452, 0.6813], ["O", "4c", 0.1066, 0.5106, 0.2102], ["O", "4c", 0.1959, 0.4992, 0.9106], ["O", "4c", 0.2016, 0.0071, 0.3874]], "relaxed_in": "r²SCAN", "starting_structure": "a calculated one from the Alexandria database"}, "ground_state": {"method": "r²SCAN", "program": "dft", "energy_above_hull_meV_per_atom": 58, "band_gap_eV": 1.98, "band_gap_with_spin_orbit_eV": 1.91, "magnetic_order": "none"}, "notes_on_the_results": {"notes": ["On 25 k-points, with the screening and the empty bands cut off at 100 eV, G₀W₀'s gap is an unconverged 2.39 eV. Extrapolating the mesh, from 10 and 25 points, changes that by +0.01 eV. Extrapolating the basis, by runs with harder PAW files and cutoffs of up to 260 eV on a coarser mesh, and by a remainder that is fitted to higher cutoffs in small cells, changes it by +0.36 eV. An edge lies between the mesh's points, where the correction is interpolated. The numerical error is about ±0.08 eV, mostly from the basis."]}, "run_times": {"this_property": ["G₀W₀@r²SCAN quasiparticle energies with their ground state, 4 runs (15 atoms): from 16 s (4 k-points, 643 bands, 100 eV screening cutoff) to 59 s (10 k-points, 643 bands, 100 eV screening cutoff) on 4 vCPUs, summing to 2.6 min.", "G₀W₀@r²SCAN quasiparticle energies with their ground state, 2 runs (15 atoms): 41 s (4 k-points, 2,493 bands, 260 eV screening cutoff) and 44 s (25 k-points, 643 bands, 100 eV screening cutoff) on 16 vCPUs.", "r²SCAN single point with band energies, 2 runs (15 atoms, 36 k-points): 11 s (bands at 8 k-points) and 17 s (bands at 2 k-points) on 4 vCPUs.", "r²SCAN+SOC single point with band energies (15 atoms, 36 k-points, with a search for the band edges over many further k-points): 28 s on 16 vCPUs (AMD EPYC).", "Together these used 42 vCPU-minutes."]}}